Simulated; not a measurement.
{"series": "Co(cyclo[C(CHCH3)CHCHCHCH])* → Co* + cyclo[C(CHCH3)CHCHCHCH]*, on the clean faces of conductors", "what_changes": "the face", "about": "These values are gathered from the members' own records, and the series may have further members that aren't given here. A pair of members is compared in the methods that have both. The methods disagree on it if two put it in opposite orders, each by more than any stated margin, and it's otherwise too close to tell if one is within that margin. Signs are counted likewise. A percentage is null where the mean size is within the margin. Agreement between methods doesn't show that they're right.", "quantities": [{"quantity": "the reaction's energy, in eV", "methods_and_checks": ["Plane-wave PAW DFT. rev-vdW-DF2 made the structures and vibrations, from starts that learned potentials proposed, and r²SCAN+rVV10, optB88-vdW and RPBE are single points on those structures. optB88-vdW is close kin to rev-vdW-DF2, so their agreement shows little, and RPBE has no dispersion, so it binds large fragments too weakly. A star marks what is adsorbed. Each fragment is alone in its cell on a clean face, where a film that grows is crowded and rough. Energies are electronic, with no zero-point energy unless they say so. Against 9 binding energies of H, O and small molecules on Ru, Rh and Ir, derived from measurements, the mean absolute error was 0.33 eV (29% of the mean size) in rev-vdW-DF2, 0.49 (43%) in r²SCAN+rVV10, 0.33 (29%) in optB88-vdW and 0.29 (25%) in RPBE. In rev-vdW-DF2, all of them were too strong. RPBE's error is mostly that of NH₃ and two alkanes, which it binds too weakly or not at all. In rev-vdW-DF2, 7 differences between them of over 0.2 eV (0.61 on average) were 25% off, and 100% had the right sign. So rev-vdW-DF2 missed our pass mark (0.2 eV and 25%, with differences under 50% off and 85% right in sign). Trends between faces are barely tested. No measured case had a halogen, a precursor or a large ligand, or was on Mo or a compound. In all 26 whole reactions that were checked against tabulated enthalpies (of metal halides, carbonyls and RuO₄), all four methods put the way from the gaseous precursor to the film too far uphill, by a mean 1.6 to 1.9 eV a molecule (47% to 57% of the mean size). Their spread doesn't show this error, and how it's shared among the steps is unknown."], "members": [{"member": "Co(0001)", "note": "Co(cyclo[C(CHCH3)CHCHCHCH])* has a ring that lies on the slab, and holds its Co by only one carbon, so it's well on the way to splitting.", "rev-vdW-DF2": -0.12, "r²SCAN+rVV10": 0.02, "optB88-vdW": -0.15, "RPBE": -0.04}, {"member": "CoAl(110)", "note": "Co(cyclo[C(CHCH3)CHCHCHCH])* has a moment, but r²SCAN+rVV10 would make the whole slab a magnet. So that method ran without spin, and its energy includes rev-vdW-DF2's change with spin, of -0.19 eV. Co(cyclo[C(CHCH3)CHCHCHCH])* had the program's warning on its electronic state: unconfirmed state. Co* has a moment, but r²SCAN+rVV10 would make the whole slab a magnet. So that method ran without spin, and its energy includes rev-vdW-DF2's change with spin, of -0.68 eV. Co* has a moment in RPBE that differs from rev-vdW-DF2's by over 2 μB, so that energy may include the slab's own magnetism. Co* had the program's warning on its electronic state: unconfirmed state.", "rev-vdW-DF2": 0.5, "optB88-vdW": 0.44, "RPBE": 0.46}, {"member": "CoSi₂(110)", "note": "Co(cyclo[C(CHCH3)CHCHCHCH])* moves distant atoms of the slab by up to 0.47 Å, so its energy may include a change of the face itself.", "rev-vdW-DF2": -0.47, "r²SCAN+rVV10": -0.59, "optB88-vdW": -0.43, "RPBE": -0.42}, {"member": "CoSi₂(111)", "rev-vdW-DF2": 0.9, "r²SCAN+rVV10": 0.69, "optB88-vdW": 0.84, "RPBE": 0.94}]}, {"quantity": "the barrier, as the rise from the reactants to the highest of them, the top and the products, in eV"}]}